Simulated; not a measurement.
{"formula": "Cr2MnCo5", "space_group": "I4/mmm", "property": "plasma frequency and Fermi velocity", "method": {"name": "r²SCAN", "program": "The DFT code and BoltzTraP2 26.3.1", "known_error": "In our tests on 28 metals, its plasma frequencies missed the measured ones by 13% in the median and were mostly too high, most of all in the magnets Fe and FeSn, at 1.7 and 2.6 times the measured."}, "notes": ["BoltzTraP2 interpolated the bands from 1810 irreducible k-points. The sums over the Fermi surface are at 300 K, without spin–orbit coupling. The plasma frequency is Drude's, unscreened. All electrons are taken to have one mean free path λ, which isn't calculated. Correlations that make electrons heavier are left out.", "These are the figures of the magnetic order that is given, and can change much with that order.", "The remaining notes are on the crystal's structure and ground state.", "r²SCAN puts the magnetic metals Cr, Fe and Co too low in energy beside many of their compounds, so one that has been made can seem unstable, most of all where that element is among its competing phases.", "r²SCAN can give a metal moments that are too large, or that the real one lacks, and can choose the wrong order."], "structure": {"cell": {"a": 3.495, "c": 15.501}, "sites": [["Cr", "4e", 0, 0, 0.2474], ["Mn", "2a", 0, 0, 0], ["Co", "2b", 0, 0, 0.5], ["Co", "8g", 0, 0.5, 0.1227]], "relaxed_in": "r²SCAN", "starting_structure": "a calculated one from the Alexandria database"}, "values": {"plasma_frequency_eV": 2.79, "rms_fermi_velocity_1e5_m_per_s": 2.05, "resistivity_times_mean_free_path_1e-16_ohm_m2": 15.9, "lowest_plasma_frequency_eV": 1.48, "highest_plasma_frequency_eV": 3.25, "resistivity_times_mean_free_path_along_best_axis_1e-16_ohm_m2": 12.2, "resistivity_times_mean_free_path_along_worst_axis_1e-16_ohm_m2": 40.2}, "ground_state": {"method": "r²SCAN", "program": "dft", "energy_above_hull_meV_per_atom": 171, "magnetic_order": "antiferromagnetic"}, "notes_on_the_results": {"notes": ["The plasma frequency is 3.25 eV in the ab plane and 1.48 along c, with a root mean square of 2.79. On their own k-mesh, these sums have 0.84 states per eV and atom at the Fermi level.", "The resistivity times λ is 12.2 × 10⁻¹⁶ Ω m² in the ab plane and 40.2 along c, with a harmonic mean of 15.9."]}, "run_times": {"this_property": ["r²SCAN single point with band energies, 16 runs (16 atoms, 484 k-points, spin-polarised): from 23 s (bands at 56 k-points) to 66 s (bands at 320 k-points) on 16 vCPUs (AMD EPYC), summing to 13 min.", "BoltzTraP2, band interpolation and Boltzmann transport, 5 runs (16 atoms, 26 bands): from 7 s (56 irreducible k-points) to 43 s (1,810 irreducible k-points) on 4 vCPUs (Intel Xeon), summing to 76 s.", "Together these used 3.6 vCPU-hours."]}}